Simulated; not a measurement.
{"formula": "CaPuO2Br", "space_group": "P2_1/m", "property": "band gap", "method": {"name": "HSE06, without phonons or spin–orbit coupling", "program": "dft", "known_error": "We have no test on such magnets, and in our tests on four magnetic dioxides of actinides HSE06 missed the measured gap by 0.3 eV on average."}, "notes": ["Whether the gap is direct is judged in the zone of the magnetic cell, which is twice as large as the crystal's primitive cell and folds its bands.", "Spin–orbit coupling, which is left out, splits a partly filled f shell, and may change this gap markedly.", "The remaining notes are on the crystal's structure and ground state.", "A partly filled 5f shell has several states in r²SCAN, and a calculation can end in one that is up to 0.1 eV per atom above the lowest, with another gap and another ranking of the magnetic orders.", "r²SCAN puts the filled 5f levels of plutonium too high and the empty ones too low, so the real gap may be much wider than r²SCAN's, as it was by 1.5 to 2 eV in our tests of three dioxides.", "r²SCAN can choose the wrong magnetic order, or give one to a crystal that really has none."], "caution": "The crystal's structure or ground state is in some doubt; see the notes after the results.", "values": {"band_gap_eV": 2.57, "gap_type": "direct", "least_direct_gap_eV": 2.57, "band_gap_with_spin_orbit_eV": null}, "structure": {"cell": {"a": 6.68, "b": 4.205, "c": 7.842, "beta": 104.42}, "sites": [["Ca", "2e", 0.1428, 0.25, 0.4065], ["Pu", "2e", 0.1705, 0.25, 0.908], ["O", "2e", 0.9674, 0.25, 0.1068], ["O", "2e", 0.9914, 0.25, 0.6366], ["Br", "2e", 0.5293, 0.25, 0.2612]], "relaxed_in": "r²SCAN", "starting_structure": "a calculated one from the Open Quantum Materials Database"}, "ground_state": {"method": "r²SCAN", "program": "dft", "energy_above_hull_meV_per_atom": 27, "band_gap_eV": 0.67, "band_gap_with_spin_orbit_eV": 0.49, "magnetic_order": "antiferromagnetic", "kind_of_order_is_decided_in_this_method": false}, "notes_on_the_results": {"notes": ["HSE06 with spin–orbit coupling isn't set up here for magnets. The change that the coupling makes in r²SCAN would leave a gap of 2.39 eV, but what it does to this partly filled shell there needn't hold in HSE06.", "The remaining notes are on the crystal's structure and ground state.", "The ground state's moments on plutonium are the spins alone, without the orbital moments that spin–orbit coupling brings. The real moments on plutonium, and their order, may be quite different, or they may vanish.", "The magnetic order is undecided, since the lowest states are too close to rank with confidence."]}, "run_times": {"this_property": ["HSE06 single point with band energies, 2 runs (20 atoms, 18 k-points, bands at 8 k-points, spin-polarised): 8.2 to 15 min each on 16 vCPUs.", "PBEsol+U single point, 2 runs (20 atoms, 8 k-points, spin-polarised): 19 to 33 s each on 4 vCPUs (Intel Xeon).", "PBEsol+U search for the lowest filling of the orbitals (20 atoms, 8 k-points, spin-polarised, light settings): 2.7 min on 4 vCPUs (Intel Xeon).", "Together these used 6.3 vCPU-hours."]}}